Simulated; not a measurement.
{"formula": "Rb2RhCl4F2", "space_group": "C2/m", "property": "relaxed structure and formation energy", "method": {"name": "r²SCAN+rVV10", "program": "dft"}, "notes": ["The hull is built from a list of measured and predicted phases of these elements, in the same method. Most of those were relaxed by a learned potential and then loosely by DFT, which in a few left the potential's cell as it was.", "In our tests the cohesive energies of 22 transition metals missed by 0.4 eV per atom on average, and a compound carries its elements' errors in proportion.", "The formation energy is relative to bcc Rb, fcc Rh, Cl₂ molecules and F₂ molecules.", "Our list of phases has no other structure of this formula, so none was compared.", "Without a U, the gap in r²SCAN+rVV10 of a compound with moments on an open d shell can be several times too narrow.", "The calculation leaves out spin–orbit coupling, which is strong on Rh, and can change or remove the moments, and with them the order and any gap.", "r²SCAN+rVV10 can choose the wrong magnetic order, or give one to a crystal that really has none."], "caution": "Some of these results are doubtful; see the notes after them.", "values": {"formation_energy_eV_per_atom": -1.821, "energy_above_hull_meV_per_atom": 34, "cohesive_energy_eV_per_atom": 3.43, "band_gap_eV": 0.23, "gap_is_direct": false, "least_direct_gap_eV": 0.36, "density_g_per_cm3": 3.49, "volume_Å3_per_atom": 23.97, "magnetic_order": "ferromagnetic", "kind_of_order_is_decided_in_this_method": false, "net_moment_μB_per_formula_unit": 1.0, "dimensions_of_bonding": 3, "is_polar": false, "nearest_neighbours_Å": {"Rh–F": 1.92, "Rh–Cl": 2.32, "Rb–F": 2.86}, "neighbours": {"Rb": "3 F (1 at 2.86 and 2 at 3.42 Å) and 8 Cl at 3.33 to 3.40 Å [1 more F at 4.08 Å]", "Rh": "2 F at 1.92 Å (180° apart) and 4 Cl at 2.32 Å [RhF₂Cl₄ octahedron]", "Cl": "1 Rh at 2.32 Å and 4 Rb at 3.33 to 3.40 Å", "F": "1 Rh at 1.92 Å and 3 Rb (1 at 2.86 and 2 at 3.42 Å)"}, "shortest_distances_of_other_pairs_Å": {"Rb–Rh": 3.91}, "lowest_mixture_of_other_formulas": [{"formula": "Rb2RhCl6", "space_group": "Fm-3m", "share_of_atoms": 0.667, "formation_energy_eV_per_atom": -1.533, "structure_is_from": "Alexandria"}, {"formula": "Rb2RhF6", "space_group": "P-3m1", "share_of_atoms": 0.333, "formation_energy_eV_per_atom": -2.5, "structure_is_from": "the Materials Project"}], "energy_above_that_mixture_meV_per_atom": 34}, "structure": {"cell": {"a": 11.46, "b": 6.794, "c": 6.889, "beta": 126.46}, "sites": [["Rb", "4i", 0.2491, 0, 0.7062], ["Rh", "2a", 0, 0, 0], ["Cl", "8j", 0.0277, 0.241, 0.791], ["F", "4i", 0.2049, 0, 0.2514]], "relaxed_in": "r²SCAN+rVV10", "before_relaxation": {"source": "a calculated one from the Alexandria database", "space_group": "C2/m", "cell": {"a": 11.553, "b": 7.083, "c": 6.616, "beta": 120.03}, "sites": [["Rb", "4i", 0.2644, 0, 0.719], ["Rh", "2a", 0, 0, 0], ["Cl", "8j", 0.0356, 0.2355, 0.7899], ["F", "4i", 0.1912, 0, 0.237]]}}, "notes_on_the_results": {"notes": ["DFT reaches this structure both by itself and after a learned potential has taken the relaxation's first steps. No distortion of lower symmetry was looked for, except any that an order of spins or orbitals brings, so the crystal may be unstable against one.", "The lowest orders that were compared lie within 1 meV per magnetic atom of each other, so in this method the crystal would order only below about 10 K, if at all, unless other pairs of spins couple more strongly.", "The magnetic order is undecided, since the lowest states are too close to rank with confidence.", "The gap depends on the order: in r²SCAN+rVV10 and on the same k-points, another state, with opposed spins and no net moment, has a gap that is 0.12 eV wider.", "The band gap is indirect, from the zone-boundary point k = (1, 0, 0) to the zone-boundary point k = (0, 0, 0.5). Both edges of the gap belong to the minority spin. The least direct gap within one spin lies at the zone-boundary point k = (0, 0, 0.5). Here k is in the reciprocal axes of the conventional cell."], "on_the_method": {"known_error": "On compounds with a large volume per atom in our tests, it missed measured formation enthalpies by 0.06 eV per atom and volumes by 1.7% on average. Its competing phases and elements may have used any of our builds. Put on one zero, their energies agreed within 0.13 meV per atom in nine of ten, but about one magnetic run in fifty ended in another state."}}, "run_times": {"relaxation_and_ground_state": ["The learned potential PET-MAD, first guess at the structure, which DFT may not use (9 atoms): 11 s on 4 vCPUs (Intel Xeon).", "r²SCAN+rVV10 single point, 3 runs (9 atoms): from 16 s (48 k-points, spin-polarised) to 17 s (105 k-points, light settings) on 4 vCPUs (Intel Xeon), summing to 49 s.", "r²SCAN+rVV10 single point, 22 runs (spin-polarised): from 6 s (9 atoms, 5×5×5 k-mesh, light settings) to 29 s (18 atoms, 64 k-points, light settings) on 16 vCPUs, summing to 5.2 min.", "r²SCAN+rVV10 relaxation, 3 runs (9 atoms, spin-polarised): from 8 s (48 k-points, 2 steps) to 18 s (100 k-points, 6 steps) on 16 vCPUs (Intel Xeon), summing to 35 s.", "r²SCAN+rVV10 single point with band energies, 2 runs (9 atoms, 192 k-points, spin-polarised): 12 s (bands at 10 k-points) and 39 s (bands at 151 k-points) on 16 vCPUs (Intel Xeon).", "Together these used 1.8 vCPU-hours."]}}